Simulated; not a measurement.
{"formula": "Ag3VSe2S2", "space_group": "Cmm2", "property": "infrared spectrum", "method": {"name": "r²SCAN+rVV10, from the harmonic vibrations at Γ and the Born charges, with the response to a field in r²SCAN", "program": "dft", "known_error": "In our tests of r²SCAN on 200 measured infrared and Raman lines of 41 crystals, half of the frequencies were within 1.6% and nine in ten within 7%, soft ones worst, but no intensity was compared with a measurement."}, "notes": ["By symmetry, the optical modes are 3A2, seen in Raman spectra alone; and 6A1 + 6B1 + 6B2, seen in both Raman and infrared spectra.", "Only a few kinds of bond are examined in naming a mode's motion, so it may also stretch others.", "The lines are at their harmonic, transverse frequencies. Stability away from Γ wasn't calculated. Intensities are areas, averaged over directions and for a mole of the formula as it's written. A relative one has the largest as 100, and is null where symmetry forbids the line. Brackets give the direction of the field that is absorbed. Only the main shares of the kinetic energy are given.", "The remaining notes are on the crystal's structure and ground state.", "r²SCAN+rVV10 puts Cu's and Ag's filled d levels too high, so such a compound's gap is typically 0.6 to 1.1 eV too narrow, and can close."], "structure": {"cell": {"a": 8.184, "b": 8.775, "c": 5.996}, "sites": [["Ag", "2a", 0, 0, 0], ["Ag", "4c", 0.25, 0.25, 0.5033], ["V", "2a", 0, 0, 0.4994], ["Se", "4d", 0.2411, 0, 0.7286], ["S", "4e", 0, 0.2061, 0.2837]], "relaxed_in": "r²SCAN+rVV10", "starting_structure": "a calculated one from the Open Quantum Materials Database"}, "values": {"infrared_active_lines": 18, "strongest_line_cm-1": 397, "its_intensity_km_per_mol": 226, "total_intensity_km_per_mol": 503, "highest_polar_longitudinal_frequency_cm-1": 408, "lines": [{"frequency_cm-1": 30, "symmetry": "B1 (∥ a)", "relative_intensity": 0, "raman_active": true, "kinetic_energy": "Ag 75%, Se 21%"}, {"frequency_cm-1": 32, "symmetry": "A2", "relative_intensity": null, "raman_active": true, "kinetic_energy": "Ag 80%"}, {"frequency_cm-1": 34, "symmetry": "B2 (∥ b)", "relative_intensity": 0, "raman_active": true, "kinetic_energy": "Ag 86%"}, {"frequency_cm-1": 98, "symmetry": "B1 (∥ a)", "relative_intensity": 3, "raman_active": true, "kinetic_energy": "Ag 79%, Se 19%"}, {"frequency_cm-1": 103, "symmetry": "A1 (∥ c)", "relative_intensity": 2, "raman_active": true, "kinetic_energy": "Ag 85%"}, {"frequency_cm-1": 108, "symmetry": "B2 (∥ b)", "relative_intensity": 0, "raman_active": true, "kinetic_energy": "Ag 94%"}, {"frequency_cm-1": 128, "symmetry": "A1 (∥ c)", "relative_intensity": 5, "raman_active": true, "kinetic_energy": "Ag 38%, Se 34%, V 20%"}, {"frequency_cm-1": 128, "symmetry": "B1 (∥ a)", "relative_intensity": 3, "raman_active": true, "kinetic_energy": "Ag 46%, Se 36%, V 17%"}, {"frequency_cm-1": 136, "symmetry": "B2 (∥ b)", "relative_intensity": 8, "raman_active": true, "kinetic_energy": "Ag 36%, S 31%, V 29%"}, {"frequency_cm-1": 176, "symmetry": "A2", "relative_intensity": null, "raman_active": true, "kinetic_energy": "Se 83%, Ag 16%"}, {"frequency_cm-1": 179, "symmetry": "B1 (∥ a)", "relative_intensity": 0, "raman_active": true, "kinetic_energy": "Se 70%, Ag 29%"}, {"frequency_cm-1": 192, "symmetry": "A1 (∥ c)", "relative_intensity": 0, "raman_active": true, "kinetic_energy": "Se 82%, Ag 16%"}, {"frequency_cm-1": 195, "symmetry": "B2 (∥ b)", "relative_intensity": 0, "raman_active": true, "kinetic_energy": "Se 57%, Ag 18%, S 17%"}, {"frequency_cm-1": 250, "symmetry": "A1 (∥ c)", "relative_intensity": 4, "raman_active": true, "kinetic_energy": "Se 43%, S 28%, V 26%"}, {"frequency_cm-1": 261, "symmetry": "B1 (∥ a)", "relative_intensity": 14, "raman_active": true, "kinetic_energy": "S 51%, Se 19%, V 15%"}, {"frequency_cm-1": 265, "symmetry": "B2 (∥ b)", "relative_intensity": 2, "raman_active": true, "kinetic_energy": "S 84%"}, {"frequency_cm-1": 277, "symmetry": "A2", "relative_intensity": null, "raman_active": true, "kinetic_energy": "S 94%"}, {"frequency_cm-1": 305, "symmetry": "A1 (∥ c)", "relative_intensity": 0, "raman_active": true, "kinetic_energy": "S 90%"}, {"frequency_cm-1": 319, "symmetry": "B1 (∥ a)", "relative_intensity": 21, "raman_active": true, "kinetic_energy": "V 59%, S 30%"}, {"frequency_cm-1": 386, "symmetry": "A1 (∥ c)", "relative_intensity": 60, "raman_active": true, "kinetic_energy": "S 59%, V 40%", "motion": "stretches V–S"}, {"frequency_cm-1": 397, "symmetry": "B2 (∥ b)", "relative_intensity": 100, "raman_active": true, "kinetic_energy": "V 53%, S 46%", "motion": "stretches V–S"}]}, "ground_state": {"method": "r²SCAN+rVV10", "program": "dft", "energy_above_hull_meV_per_atom": 102, "magnetic_order": "none"}, "notes_on_the_results": {"notes": ["The Born charges, as means over directions and each element's atoms, are 0.31 for Ag, 1.65 for V, −0.61 for Se and −0.68 for S. A line's dipole needn't follow from the mean Born charges, since their principal values run from −1.70 to −0.03 for Se and from −2.09 to 0.04 for S."]}, "run_times": {"this_property": ["r²SCAN+rVV10 finite-difference Γ-point phonons with their ground state (8 atoms, 108 k-points): 73 s on 16 vCPUs (AMD EPYC).", "r²SCAN DFPT permittivity and Born charges with their ground state (8 atoms, 108 k-points, further k-points of its own for the field's response): 19 s on 16 vCPUs (AMD EPYC).", "Together these used 25 vCPU-minutes."]}}